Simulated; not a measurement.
{"formula": "NiCo3Cr8S16", "space_group": "R3m", "property": "magnetic ordering temperature, exchange couplings and magnons", "method": {"name": "r²SCAN linear response, with a classical Monte Carlo", "program": "The DFT code and UppASD 6.0.2"}, "notes": ["These values belong to the calculated collinear order, which may well not be the real one, and another order would have others.", "The spins are turned slightly, with all the electrons free to relax, and the energy is mapped on E = −Σ J e·e over pairs of unit vectors, so a positive J favours parallel spins.", "The model leaves out anisotropy, which can hold a collinear order against a small gain.", "The Curie–Weiss temperature is much rougher than an ordering temperature, and can have the wrong sign where couplings compete.", "A coupling's neighbours are the number of such pairs that an atom of its first site has, on average.", "An element's sites are numbered as they come in the structure.", "The remaining notes are on the crystal's structure and ground state.", "r²SCAN's large moments can open a gap in a chalcogenide or pnictide of Fe, Co or Ni that is really a metal, as FeSe is, though a real gap may also be over twice as wide.", "r²SCAN can choose the wrong magnetic order, or give one to a crystal that really has none."], "caution": "Some of these results are doubtful; see the notes after them.", "values": {"neel_temperature_K": null, "mean_field_temperature_K": null, "curie_weiss_temperature_K": -194, "model_keeps_the_order": false, "magnon_bandwidth_meV": null, "mean_spins_with_what_they_induce_μB": {"Ni": 1.72, "Co1": 2.72, "Co2": 2.71, "Co3": 2.72, "Cr1": 2.88, "Cr2": 2.86, "Cr3": 2.85, "Cr4": 2.89}, "chief_couplings": [{"pair": "Cr1–Cr3", "distance_Å": 3.46, "neighbours": 3, "spins": "opposed", "J_meV": -2.4}, {"pair": "Cr3–Cr3", "distance_Å": 3.48, "neighbours": 2, "spins": "parallel", "J_meV": 5.9}, {"pair": "Cr4–Cr4", "distance_Å": 3.48, "neighbours": 2, "spins": "parallel", "J_meV": 3.4}, {"pair": "Cr4–Cr4", "distance_Å": 3.5, "neighbours": 2, "spins": "parallel", "J_meV": 7.2}, {"pair": "Cr2–Cr4", "distance_Å": 3.5, "neighbours": 3, "spins": "parallel", "J_meV": 5.7}, {"pair": "Cr2–Cr3", "distance_Å": 3.51, "neighbours": 3, "spins": "parallel", "J_meV": 6.0}, {"pair": "Cr1–Cr4", "distance_Å": 3.55, "neighbours": 3, "spins": "parallel", "J_meV": 9.3}, {"pair": "Co1–Cr3", "distance_Å": 4.1, "neighbours": 6, "spins": "opposed", "J_meV": -6.7}, {"pair": "Co2–Cr2", "distance_Å": 4.1, "neighbours": 3, "spins": "opposed", "J_meV": -7.2}, {"pair": "Co2–Cr4", "distance_Å": 4.1, "neighbours": 6, "spins": "opposed", "J_meV": -7.1}, {"pair": "Co3–Cr4", "distance_Å": 4.1, "neighbours": 6, "spins": "opposed", "J_meV": -7.9}, {"pair": "Co3–Cr3", "distance_Å": 4.12, "neighbours": 3, "spins": "parallel", "J_meV": -10.3}, {"pair": "Ni–Cr3", "distance_Å": 4.12, "neighbours": 6, "spins": "opposed", "J_meV": -13.8}, {"pair": "Co2–Cr3", "distance_Å": 4.1, "neighbours": 3, "spins": "opposed", "J_meV": -8.9}]}, "structure": {"cell": {"a": 6.99, "c": 34.375}, "sites": [["Ni", "3a", 0, 0, -0.001], ["Co", "3a", 0, 0, 0.1249], ["Co", "3a", 0, 0, 0.5], ["Co", "3a", 0, 0, 0.6249], ["Cr", "3a", 0, 0, 0.3139], ["Cr", "3a", 0, 0, 0.8124], ["Cr", "9b", 0.1657, 0.8343, 0.3959], ["Cr", "9b", 0.1671, 0.8329, 0.8957], ["S", "3a", 0, 0, 0.1911], ["S", "3a", 0, 0, 0.4337], ["S", "3a", 0, 0, 0.6913], ["S", "3a", 0, 0, 0.9328], ["S", "9b", 0.1551, 0.8449, 0.2699], ["S", "9b", 0.1556, 0.8444, 0.7695], ["S", "9b", 0.1738, 0.8262, 0.0231], ["S", "9b", 0.1771, 0.8229, 0.5221]], "relaxed_in": "r²SCAN", "starting_structure": "a calculated one from the Alexandria database"}, "ground_state": {"method": "r²SCAN", "program": "dft", "energy_above_hull_meV_per_atom": 5, "magnetic_order": "antiferromagnetic", "kind_of_order_is_decided_in_this_method": false}, "notes_on_the_results": {"notes": ["In this calculation it is an insulator, with a gap of 0.53 eV. That is judged on a k-mesh, between whose points so narrow a gap may close.", "All of one atom's couplings add up to: Ni +60.1, Co1 +72.7, Co2 +81.9, Co3 +39.7, Cr1 +32.4, Cr2 +86.3, Cr3 +67.4, Cr4 +68.8 meV. In such a sum each counts as positive where it favours this order. The model fades them out between 7 and 14 Å, and each sum is of the faded ones, though the chief couplings are given whole. Couplings that aren't listed change these sums markedly. In the model, parallel spins lie 62 meV per spin above this order, with the structure held.", "Cooled in UppASD, the model ends in another collinear order, 5.1 meV per spin below this order. That gain is 13.6% of the cooled state's energy. In that state the Ni–Cr1 pairs at 4.08 Å that are parallel in this order have a mean cosine of −1.00, and the Co3–Cr3 pairs at 4.12 Å that are parallel in this order have a mean cosine of −1.00.", "In a classical Monte Carlo (UppASD) the cooled state orders at 216 K, against 298 K in mean field. Since that state isn't the collinear order that was calculated, neither of its temperatures is given as a value. Couplings from small turns may not hold so far from the calculated order, so they suggest only that turning some spins would lower it.", "The response is on a k-mesh of 49 points, with a smearing of 0.05 eV.", "With the same couplings, quantum spins that all had one S would have mean-field and Curie–Weiss temperatures (S + 1)/S times as large as these classical ones. But the model's moments differ in size, and if the real spins do too, no such factor holds.", "For Cr, Mn, Fe and Ni, r²SCAN's couplings are usually too strong (judging by Alaei et al., arXiv:2504.15764). Classical spins order too low, which partly hides that in the temperature.", "The remaining notes are on the crystal's structure and ground state.", "The magnetic order is undecided, since the lowest states are too close to rank with confidence."]}, "run_times": {"this_property": ["r²SCAN single point (56 atoms, 16 k-points, spin-polarised, light settings): 17 s on 16 vCPUs (AMD EPYC).", "r²SCAN single point with exchange couplings (56 atoms, 49 k-points, spin-polarised): 29 min on 60 vCPUs (Intel Xeon).", "UppASD, classical Heisenberg Monte Carlo temperature scan with the model's ground state (24 spins and 3,408 couplings per cell, supercells of some thousands of spins): 8.8 min on 2 vCPUs (AMD EPYC).", "Together these used 29 vCPU-hours."]}}